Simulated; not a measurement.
{"formula": "Co3N", "space_group": "P6_322", "property": "surface energy and work function", "of": {"face": "(1 1 -2 1)", "termination": "half a plane of N, with 3 Co at 0.83 Å beneath it as cut"}, "method": {"name": "r²SCAN on a slab", "program": "dft", "known_error": "In our r²SCAN tests on four faces of Fe and Ni, work functions were 0.25 to 1.0 eV too low, and Fe's mean surface energy matched measurement; other magnets' are untested."}, "notes": ["The slab was started in the crystal's magnetic order, and no other was tried at the face.", "The surface stress is rough: in our test on one face of a metal, it went from 0.8 to 1.9 N/m with the mesh and the thickness.", "The moments are sizes, for each element's outermost atoms, however deep those lie. Each is within a sphere whose radius is about 0.4 of its atom's shortest bond, so a change in that bond at the face changes the value by that alone.", "The cut leaves half of one plane on each side, and a face that ends in a whole plane can have very different values.", "The cut breaks 54.6 Co–Co (2.56 to 2.73 Å) and 13.0 Co–N (1.87 to 1.88 Å) bonds per nm², for the two new faces together.", "The slab is bare and stoichiometric. A learned potential (PET-OMat) chose its cut and starting positions, from which r²SCAN relaxed it. A reconstruction may have been missed, and no other thickness was tried.", "The remaining notes are on the crystal's structure and ground state.", "r²SCAN can give a metal moments that are too large, or that the real one lacks, and can choose the wrong order.", "r²SCAN puts the magnetic metals Cr, Fe and Co too low in energy beside many of their compounds, so this crystal's energy above the hull may be too high."], "caution": "Some of these results are doubtful; see the notes after them.", "structure": {"cell": {"a": 4.538, "c": 4.339}, "sites": [["Co", "6g", 0.3263, 0, 0], ["N", "2c", "1/3", "2/3", 0.25]], "relaxed_in": "r²SCAN", "starting_structure": "a calculated one from the Materials Cloud three-dimensional crystals database, as copied in the data set Massive Atomic Diversity", "slab": {"atoms": 96, "thickness_A": 12.1, "surface_cell": {"a": 7.86, "b": 9.79, "gamma": 90.0}}}, "values": {"surface_energy_J_per_m2": 1.7, "work_function_eV": 4.88, "tensile_surface_stress_averaged_over_directions_N_per_m": 1.6, "outer_atoms_move_out_from_slab_middle_A": {"N": -0.15}, "moment_within_spheres_of_topmost_atoms_μB": {"Co": {"least": 1.11, "greatest": 1.86}}, "their_moment_within_spheres_in_the_crystal_μB": {"Co": 1.35}}, "ground_state": {"method": "r²SCAN", "program": "dft", "energy_above_hull_meV_per_atom": 174, "magnetic_order": "antiferromagnetic"}, "notes_on_the_results": {"notes": ["Another cut of this face, which the learned potential puts about as low or lower, wasn't calculated to the end or failed a check.", "The remaining notes are on the crystal's structure and ground state.", "In its magnetic order, a distortion shifts atoms by up to 0.03 Å, which is averaged out in the structure that is given."]}, "run_times": {"this_property": ["The learned potential PET-OMat, first guess at the structure, which DFT may not use (16 atoms): 9 s on 4 vCPUs (AMD EPYC).", "The learned potential PET-OMat, screening and relaxations of candidate slabs, 3 runs (at most 96 atoms): from 25 s (1 face) to 88 s (7 faces) on 16 vCPUs (AMD EPYC), summing to 2.5 min.", "r²SCAN relaxation in a fixed cell, unfinished (96 atoms, 20 k-points, spin-polarised, cell with vacuum): 15 h on 16 vCPUs (AMD EPYC).", "r²SCAN relaxation in a fixed cell, 4 runs (spin-polarised, cell with vacuum): from 7.4 min (32 atoms, 64 k-points, 7 steps) to 9.0 h (96 atoms, 20 k-points, 9 steps) on 16 vCPUs (AMD EPYC), summing to 13 h.", "r²SCAN single point, 2 runs (spin-polarised, cell with vacuum): 47 min (64 atoms, 84 k-points) and 79 min (96 atoms, 42 k-points) on 32 vCPUs (AMD EPYC).", "r²SCAN single point, 6 runs (spin-polarised): from 56 s (16 atoms, 1,152 k-points) to 45 min (48 atoms, 84 k-points, cell with vacuum) on 16 vCPUs (AMD EPYC), summing to 75 min.", "Together these used 537 vCPU-hours.", "These runs were for 5 cuts of its faces together."]}}